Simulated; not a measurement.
{"formula": "Li2MgSi", "space_group": "P-43m", "property": "point defect", "of": {"defect": "Si vacancy"}, "method": {"name": "HSE06 supercell at one k-point, with the atoms held where r²SCAN left them after a search in PBEsol, and corrected for its size", "program": "VASP 6.6.1, with our DFT code for the band gap and the permittivities, and pydefect 0.10.1 for the correction", "known_error": "Seven anion vacancies' levels were 0.5 eV from measured ones on average."}, "notes": ["VASP then ran HSE06 on one of the defect's structures and on the perfect cell, with the atoms held. Those are the states that were stable in r²SCAN or might become so, and the hybrid hasn't tested any other charge. The valence-band top is the perfect cell's highest level, moved by r²SCAN's step from its k-point to the true top, and the gap of 0.5 eV is HSE06's by our DFT code.", "A shallow level's depth isn't the hybrid's own, since the model takes its mass and permittivity from the study in r²SCAN.", "The remaining notes are on the crystal's structure and ground state.", "A real form can lie above another if it is made at high pressure or temperature. DFT can also misrank two forms, as r²SCAN puts rutile above anatase, and hcp Co above bcc."], "caution": "Some of these results are doubtful; see the notes after them.", "values": {"host_band_gap_eV": 0.49, "stable_charges": [2, 1, 0], "further_charges_may_be_stable": true, "transition_levels": [{"charges": "+2/+1", "above_valence_band_eV": 0.42, "below_conduction_band_eV": 0.07, "kind": "shallow donor"}, {"charges": "+1/0", "above_valence_band_eV": 0.48, "below_conduction_band_eV": 0.02, "kind": "shallow donor"}]}, "structure": {"cell": {"a": 6.348}, "sites": [["Li", "1a", 0, 0, 0], ["Li", "3d", 0.5, 0, 0], ["Li", "4e", 0.227, 0.227, 0.227], ["Mg", "1b", 0.5, 0.5, 0.5], ["Mg", "3c", 0, 0.5, 0.5], ["Si", "4e", 0.7526, 0.7526, 0.7526]], "relaxed_in": "r²SCAN", "starting_structure": "a calculated one from the Materials Project"}, "ground_state": {"method": "r²SCAN", "program": "our DFT code", "energy_above_hull_meV_per_atom": 7, "magnetic_order": "none"}, "notes_on_the_results": {"notes": ["Charges from +4 to +2 were calculated, in a supercell of 64 atoms whose images lie 11.0 Å apart. There, at one mean-value k-point, away from Γ, VASP relaxed five defect structures with PBEsol, and then, with r²SCAN, the best at each charge that the defect held. A relaxation stops, often at its first step in the second functional, once it is predicted to gain under 4 meV more in the first or 8 meV in the second, and that gain is counted. One that runs out of steps may have up to 50 meV left. The size correction (after Kumagai and Oba) uses a static permittivity of 25, from our DFT code's perturbation theory with r²SCAN. That functional gives this crystal a direct gap of only 0.46 eV, so the permittivity is a rough one, from a coarse k-mesh that avoids the points of high symmetry.", "As the Fermi level rises through the gap, the defect's charge goes from +2 to +1, then 0. (+2/+1) is shallow: no supercell had that charge, and a hydrogen-like model with a calculated band mass of 0.82 free-electron masses binds it by roughly 0.071 eV. (+1/0) is shallow: no supercell had that charge, and a hydrogen-like model with a calculated band mass of 0.82 free-electron masses binds it by roughly 0.018 eV. No negative state was found to be stable in the gap.", "Counting from the valence-band top, the study from r²SCAN's energies, in the same gap, has (+2/+1) shallow, about 0.071 eV from the conduction-band bottom by a hydrogen-like model; (+1/0) shallow, about 0.018 eV from the conduction-band bottom by a hydrogen-like model.", "At a charge of +2, its 7 nearest Li (at first 2.72 to 3.02 Å away) move by up to 0.3 Å outwards, and its 4 nearest Mg (at first 2.76 Å away) move by under 0.05 Å on average.", "No run was made at a charge of +1 and 0, so a deeper state there isn't ruled out. No run was made at a negative charge, since the search stops where PBEsol shows no level of the defect's own for more electrons, so such a state isn't ruled out.", "The remaining notes are on the crystal's structure and ground state.", "The crystal lies 7 meV per atom above another structure of this formula, one from our own calculations in space group P6_3mc.", "In r²SCAN, a gap as narrow as this crystal's is often half the real one, or less."]}, "run_times": {"this_property": ["Our DFT code, r²SCAN single point (16 atoms, 54 k-points): 8 s on 4 vCPUs (AMD EPYC).", "Our DFT code, HSE06 single point with band energies (16 atoms, 54 k-points, bands at 2 k-points): 37 s on 16 vCPUs (AMD EPYC).", "Our DFT code, r²SCAN single point with band energies (16 atoms, 5×5×5 k-mesh, bands at 4 k-points): 8 s on 4 vCPUs (AMD EPYC).", "Our DFT code, r²SCAN DFPT permittivity and Born charges with their ground state (16 atoms, 32 k-points): 2.0 min on 4 vCPUs (AMD EPYC).", "Our DFT code, r²SCAN DFPT Γ-point phonons with their ground state (16 atoms, 32 k-points): 2.8 min on 16 vCPUs (AMD EPYC).", "pydefect, finite-size charge corrections, 7 runs: 2 s each on 4 vCPUs (AMD EPYC), summing to 14 s.", "Its runs, timed or not, include those on the perfect crystal, and the semilocal search for the defect's structures."]}}